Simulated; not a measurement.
{"formula": "ZrPdZn2", "space_group": "P2_1/m", "property": "orbital make-up of the electronic states", "method": {"name": "r²SCAN, with Löwdin's projections of the states", "program": "our DFT code", "known_error": "In our tests on 61 crystals, our DFT code and VASP agreed within 0.05 eV on a centre and 1 point on a share nine times in ten, but another choice of orbitals often changes a share by 10 to 60% of itself, and typically moves a centre by 0.1 eV, or by 0.3 for an early metal's d and 0.7 for a metal's p."}, "notes": ["Our DFT code projects the states on free atoms' orbitals, made orthogonal by Löwdin's method, and our own script averages over energy, so counts and shares are approximate.", "A shell's centre is the mean energy of the middle 80% of its filled states, over all its element's atoms, and its marks are the means around their 10% and 90% points. Its count includes its share of the bonds, so a formally empty shell has one too.", "In our tests against measurement (in arXiv:1505.05245 and arXiv:2007.11150), r²SCAN put the d states of Zn and Cd 1.6 to 3.2 eV too high.", "Energies are from the Fermi level, and states are counted down to −12 eV, or −17 for Zr 4d and Zn 3d. A shell may have gaps between its marks, so its centre is a mean and needn't be a level. Weight in a distant band can pull a mark far out, and the centre too.", "Densities of states are of both spins, and are converged to about 5%, except beside narrow peaks and in dips. Those at the Fermi level are averaged over about 0.1 eV, so beside a steep edge they take in its tail.", "The rest of the states lies in shells that aren't named, such as most elements' outer s, or in no orbital, as between the atoms. Most metals' empty p shells aren't projected on, so their neighbours' counts and shares take in part of that weight."], "values": {"filled_shells": {"Zr 4d": {"electrons_per_atom": 3.3, "centre_eV": -1.99, "lower_mark_eV": -5.6, "upper_mark_eV": -0.2}, "Pd 4d": {"electrons_per_atom": 9.4, "centre_eV": -3.64, "lower_mark_eV": -5.3, "upper_mark_eV": -2.3}, "Zn 3d": {"electrons_per_atom": 9.9, "centre_eV": -7.34, "lower_mark_eV": -7.8, "upper_mark_eV": -6.8}}, "states_at_the_fermi_level_per_eV_per_atom": 0.73, "mean_states_per_eV_per_atom_in_ranges_from_the_fermi_level": {"−1.5 to 0 eV": 0.56, "−0.3 to 0 eV": 0.7, "0 to 0.3 eV": 0.69, "0 to 1.5 eV": 0.46}, "shares_at_the_fermi_level_percent": {"Zr 4d": 58, "Pd 4d": 8, "Zn 3d": 1, "the rest": 33}, "states_at_the_fermi_level_per_eV_per_atom_of_its_element": {"Zr 4d": 1.7, "Pd 4d": 0.22, "Zn 3d": 0.019}}, "structure": {"cell": {"a": 4.304, "b": 6.506, "c": 5.148, "beta": 114.35}, "sites": [["Zr", "2e", 0.0844, 0.25, 0.1679], ["Pd", "2e", 0.7949, 0.25, 0.5872], ["Zn", "4f", 0.3751, 0.0559, 0.749]], "relaxed_in": "r²SCAN", "starting_structure": "a calculated one from the Alexandria database"}, "ground_state": {"method": "r²SCAN", "program": "our DFT code", "energy_above_hull_meV_per_atom": 52, "magnetic_order": "none"}, "notes_on_the_results": {"notes": ["Within 1.5 eV of the Fermi level the density of states, per eV and atom and averaged over about 0.1 eV, is highest (0.74) at +0.05 eV. It stays above half of that from −1.18 to +0.53 eV. Within 1.5 eV of the Fermi level it is lowest (0.22) at +0.75 eV.", "The remaining notes are on the crystal's structure and ground state.", "The crystal's structure is within 0.1 Å of space group Cmcm."]}, "run_times": {"this_property": ["Our DFT code, r²SCAN single point with density of states (8 atoms, 432 k-points, 2,380-point k-mesh for the density of states): 41 s on 16 vCPUs (Intel Xeon)."]}}